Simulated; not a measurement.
{"formula": "AuGeTe2", "space_group": "Pmm2", "property": "orbital make-up of the electronic states", "method": {"name": "r²SCAN+rVV10, with Löwdin's projections of the states", "program": "our DFT code", "known_error": "In our tests on 61 crystals, our DFT code and VASP agreed within 0.05 eV on a centre and 1 point on a share nine times in ten, but another choice of orbitals often changes a share by 10 to 60% of itself, and typically moves a centre by 0.1 eV, or by 0.3 for an early metal's d and 0.7 for a metal's p."}, "notes": ["Our DFT code projects the states on free atoms' orbitals, made orthogonal by Löwdin's method, and our own script averages over energy, so counts and shares are approximate.", "A shell's centre is the mean energy of the middle 80% of its filled states, over all its element's atoms, and its marks are the means around their 10% and 90% points. Its count includes its share of the bonds, so a formally empty shell has one too.", "Energies are from the Fermi level, and states are counted down to −12 eV, or −17 for Ge 4s, Ge 4p, Te 5s and Te 5p. A shell may have gaps between its marks, so its centre is a mean and needn't be a level. Weight in a distant band can pull a mark far out, and the centre too.", "Densities of states are of both spins, and are converged to about 5%, except beside narrow peaks and in dips. Those at the Fermi level are averaged over about 0.1 eV, so beside a steep edge they take in its tail.", "The rest of the states lies in shells that aren't named, such as most elements' outer s, or in no orbital, as between the atoms. Most metals' empty p shells aren't projected on, so their neighbours' counts and shares take in part of that weight.", "These states are calculated without spin–orbit coupling, which would split Au 5d and Te 5p."], "structure": {"cell": {"a": 4.099, "b": 5.783, "c": 4.133}, "sites": [["Au", "1a", 0, 0, 0], ["Ge", "1d", 0.5, 0.5, 0.4767], ["Te", "1b", 0, 0.5, 0.0135], ["Te", "1c", 0.5, 0, 0.5019]], "relaxed_in": "r²SCAN+rVV10", "starting_structure": "a calculated one from the Alexandria database"}, "values": {"filled_shells": {"Au 5d": {"electrons_per_atom": 9.6, "centre_eV": -4.47, "lower_mark_eV": -5.6, "upper_mark_eV": -2.9}, "Ge 4s": {"electrons_per_atom": 1.8, "centre_eV": -7.92, "lower_mark_eV": -12.3, "upper_mark_eV": -1.8}, "Ge 4p": {"electrons_per_atom": 2.3, "centre_eV": null, "lower_mark_eV": null, "upper_mark_eV": -1.2}, "Te 5s": {"electrons_per_atom": 1.8, "centre_eV": -11.75, "lower_mark_eV": -13.1, "upper_mark_eV": -6.0}, "Te 5p": {"electrons_per_atom": 4.2, "centre_eV": -3.54, "lower_mark_eV": -6.9, "upper_mark_eV": -0.9}}, "states_at_the_fermi_level_per_eV_per_atom": 0.32, "mean_states_per_eV_per_atom_in_ranges_from_the_fermi_level": {"−1.5 to 0 eV": 0.45, "−0.3 to 0 eV": 0.35, "0 to 0.3 eV": 0.35, "0 to 1.5 eV": 0.38}, "shares_at_the_fermi_level_percent": {"Te 5p": 57, "Au 5d": 15, "Ge 4p": 11, "Ge 4s": 4, "Te 5s": 3, "the rest": 10}, "states_at_the_fermi_level_per_eV_per_atom_of_its_element": {"Au 5d": 0.19, "Ge 4s": 0.048, "Ge 4p": 0.15, "Te 5s": 0.019, "Te 5p": 0.37}}, "ground_state": {"method": "r²SCAN+rVV10", "program": "our DFT code", "energy_above_hull_meV_per_atom": 61, "magnetic_order": "none"}, "notes_on_the_results": {"notes": ["Part of Ge 4p lies far down, among the s bands, which pull its lower mark down to −11.8 eV, and can pull its centre too, which comes out at −4.45 eV, so neither is given as a value.", "Within 1.5 eV of the Fermi level the density of states, per eV and atom and averaged over about 0.1 eV, is highest (0.53) at +1.15 eV. Within 1.5 eV of the Fermi level it is lowest (0.24) at +0.85 eV."]}, "run_times": {"this_property": ["Our DFT code, r²SCAN+rVV10 single point with density of states (4 atoms, 486 k-points, 3,072-point k-mesh for the density of states): 25 s on 16 vCPUs (AMD EPYC)."]}}